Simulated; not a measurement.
{"formula": "Nb14VW", "space_group": "P4/mmm", "property": "magnetic ground state among collinear orders", "method": {"name": "r²SCAN", "program": "dft", "known_error": "On metals of V to Ni other than oxides and halides in our tests, it told rightly whether a magnet has a net moment or is an antiferromagnet in 82 of 96, made strong magnets' net moments 14% too large on average, and gave moments to 13 of 22 that have no magnetic order. Its competing phases and elements may have used any of our builds. Put on one zero, their energies agreed within 0.13 meV per atom in nine of ten, but about one magnetic run in fifty ended in another state."}, "notes": ["The moments are spins alone, and a site's is that within a sphere whose radius is about 0.4 of its atom's shortest bond.", "A label such as Nb5 counts that element's sites, in the structure's order.", "The values with spin–orbit coupling rest on a further run, with no atom moved and the spins started along c. All the others leave it out.", "Plain r²SCAN's moments in the antiferromagnetic metals that we tested were about right where the measured ones are large, but 1 to 2 μB too high where those are about 2 μB or less. Plain r²SCAN also gives moments, small or large, to many metals that have no magnetic order."], "caution": "Some of these results are doubtful; see the notes after them.", "values": {"magnetic_order": "antiferromagnetic", "kind_of_order_is_decided_in_this_method": true, "net_moment_μB_per_formula_unit": 0.0, "site_moments_μB": {"Nb5": [0.08, -0.08], "V": [1.72, -1.72]}, "with_spin_orbit": {"sizes_of_spin_moments_μB": {"V": 1.72}}, "without_it_on_the_same_k_points": {"sizes_of_spin_moments_μB": {"V": 1.72}}, "list_of_orders": [{"order": "the ground state's order (spins opposed in all of the V–V pairs at 6.56 Å)", "energy_meV_per_magnetic_atom": -88}, {"order": "spins opposed in 2/3 of the V–V pairs at 6.56 Å", "energy_meV_per_magnetic_atom": -72}, {"order": "spins opposed in 1/3 of the V–V pairs at 6.56 Å", "energy_meV_per_magnetic_atom": -26}, {"order": "parallel spins", "energy_meV_per_magnetic_atom": 0}]}, "structure": {"cell": {"a": 6.555, "c": 6.576}, "sites": [["Nb", "1a", 0, 0, 0], ["Nb", "1c", 0.5, 0.5, 0], ["Nb", "2e", 0, 0.5, 0.5], ["Nb", "2f", 0, 0.5, 0], ["Nb", "8r", 0.251, 0.251, 0.2538], ["V", "1b", 0, 0, 0.5], ["W", "1d", 0.5, 0.5, 0.5]], "relaxed_in": "r²SCAN", "starting_structure": "a calculated one from the Alexandria database"}, "ground_state": {"method": "r²SCAN", "program": "dft", "energy_above_hull_meV_per_atom": 19}, "notes_on_the_results": {"notes": ["By their coarse meshes of k-points, the list's energies can be several meV off.", "Spins are opposed in all of the V–V pairs at 6.56 Å and in all at 6.58 Å. The spins form alternating (111) layers, 3.8 Å apart.", "This is the lowest state found from seven collinear starts. The list's distances and energies, per V, are from rougher runs with fewer k-points, on the structure relaxed from parallel spins. With the two compared states relaxed and with the full k-points, this state lies 87 meV per V below parallel spins. The list leaves out further states, from −57 up."]}}